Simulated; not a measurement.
{"material": "amorphous Ta₇₁Ba₂₉ oxide", "family": "optical oxide films and glasses", "design": {"base": "Ta", "second": "Ba", "second_percent": 29, "third": null, "third_percent": 0, "fourth": null, "fourth_percent": 0}, "nominal_atomic_percent": {"Ba": 9.46, "O": 67.37, "Ta": 23.16}, "method": "One cell of this glass, which learned potentials quenched from the melt and DFT then relaxed. One cell's values scatter about the glass's. Springs kept the hot anions from pairing. So fast a quench leaves more disorder than a real glass has, and the composition may really crystallise or unmix. VASP then calculated the cells in r²SCAN+rVV10 at one k-point, without spin. A cell counts as relaxed if no force is over 0.15 eV/Å. A learned potential proposes how the ions follow a strain or a field, and directions in which it slides are pinned. That can leave one cell's modulus a fifth too high. The moduli are Voigt's averages, an upper bound. Neighbours are counted within 1.32 times the cation's usual distance to its three nearest anions, and their means are over the cations. The mean bond length averages each kind of bond's median. The formation energy is from the elements' crystals and molecules, whose runs had their own cutoff and k-meshes, with no correction. The electrons' responses are plain r²SCAN's. The spectrum is of independent electrons on a finer mesh, with the empty bands raised by HSE06's shift. Tauc's line is fitted where α is 30,000 to 200,000 per cm, and no gap is given where it ends well below the cells' lowest transitions. The index is at 633 nm, from ε∞ in a finite field, with that spectrum's dispersion.", "check_against_measurements": {"summary": "Against measurements on dense films and bulk glasses of oxides and oxynitrides, this method's mean error, and its root-mean-square error in a change, were: density 1% low and 5% (45 cases); Young's modulus 18% low and 21% (29 cases); index 1% high and 3% (34 cases); dielectric constant κ 3% low and 37% (76 cases); Tauc gap 13% low and 23% (31 cases, and 1 with no value). Over amorphous materials of all sorts, they were 1% high and 2% for 50 bond lengths, and 1% high and 13% for 53 coordination numbers. No formation energy or thermal conductivity was compared.", "properties": {"density": {"bar": "met", "least_change_taken_as_resolved": "12%"}, "Young's modulus": {"bar": "missed, with an error in a change of 21% (23% among films), against a bar of 11% and 64% for predicting no change", "least_change_taken_as_resolved": "26%"}, "refractive index": {"bar": "missed, with an error in a change of 4.1% among films, against a bar of 3.5% and 19% for predicting no change", "least_change_taken_as_resolved": "7%"}, "dielectric constant κ": {"bar": "missed, with an error in a change of 37% (45% among films), against a bar of 15% and 90% for predicting no change", "least_change_taken_as_resolved": "57%"}, "Tauc gap": {"bar": "missed, with an error in a change of 23%, against a bar of 9% and 39% for predicting no change", "least_change_taken_as_resolved": "26%"}, "mean bond length": {"bar": "missed, with an error in a change of 2.7% among films, against a bar of 2% and 22% for predicting no change", "least_change_taken_as_resolved": "4%"}, "mean coordination number": {"bar": "missed, with an error in a change of 13% (15% among films), against a bar of 10% and 69% for predicting no change", "least_change_taken_as_resolved": "17%"}}}, "atoms_in_the_cell": {"Ba": 10, "O": 70, "Ta": 24}, "density_g_per_cm3": 6.908, "youngs_modulus_gpa": 74.929, "mean_coordination": 6.294, "mean_bond_length_angstrom": 2.268, "formation_energy_ev_per_atom": -3.173, "static_dielectric_constant": 17.471, "refractive_index": 1.975, "tauc_gap_ev": 4.781, "bulk_modulus_gpa": 67.849, "shear_modulus_gpa": 28.47, "electronic_dielectric_constant": 3.762, "hse06_gap_between_levels_at_gamma_ev": 4.742, "failures": [], "structure_from_the_learned_potential": {"cubic_cell_side_angstrom": 11.868, "positions_angstrom": {"Ba": [[9.93, 7.391, 1.692], [9.063, 6.286, 5.817], [2.805, 11.403, 10.381], [9.238, 3.743, 9.877], [0.716, 4.994, 7.413], [5.774, 0.139, 6.597], [0.668, 11.61, 3.002], [3.509, 8.136, 5.556], [0.792, 0.037, 7.216], [4.27, 4.77, 11.089]], "O": [[1.303, 11.011, 0.512], [3.421, 6.657, 0.675], [1.522, 9.539, 8.701], [4.952, 2.991, 6.536], [2.444, 3.075, 6.936], [8.865, 3.454, 0.714], [8.404, 9.438, 0.634], [5.11, 2.345, 1.312], [1.575, 4.234, 4.831], [8.247, 10.703, 6.239], [10.317, 5.839, 11.206], [4.314, 7.889, 9.222], [0.237, 4.977, 2.663], [10.688, 9.78, 7.465], [9.821, 10.77, 9.81], [7.106, 3.198, 3.144], [9.4, 8.544, 4.259], [1.192, 9.388, 5.915], [10.262, 3.505, 7.517], [5.363, 1.597, 9.091], [11.606, 2.612, 0.336], [4.558, 10.497, 4.836], [3.07, 4.326, 1.95], [2.494, 2.108, 0.329], [7.503, 4.353, 7.772], [9.644, 1.084, 11.193], [2.296, 6.046, 9.944], [11.279, 7.071, 6.667], [10.871, 9.43, 11.793], [6.019, 10.748, 1.8], [3.289, 0.76, 7.887], [10.443, 4.06, 4.925], [5.342, 9.637, 7.47], [0.125, 4.153, 9.853], [2.815, 3.028, 9.742], [3.779, 9.373, 2.55], [8.502, 11.437, 3.511], [8.012, 9.043, 8.255], [4.061, 5.424, 5.853], [10.358, 11.798, 1.381], [6.938, 2.359, 11.084], [10.62, 2.253, 2.874], [6.196, 6.786, 7.482], [2.29, 8.772, 11.135], [0.781, 1.272, 9.88], [7.531, 11.857, 8.76], [4.784, 4.406, 8.591], [10.982, 11.049, 4.937], [8.267, 5.984, 3.214], [0.641, 6.993, 0.605], [1.446, 4.69, 0.055], [0.224, 7.312, 9.475], [6.47, 8.939, 10.362], [5.715, 8.261, 0.976], [8.415, 1.877, 5.25], [0.545, 9.07, 2.277], [2.034, 7.336, 7.508], [7.704, 11.454, 11.49], [3.376, 0.429, 2.626], [2.599, 6.907, 3.025], [11.792, 1.963, 5.442], [5.347, 6.577, 3.204], [1.477, 2.318, 2.963], [6.409, 4.786, 1.282], [9.97, 0.694, 7.339], [4.049, 2.924, 3.884], [5.975, 0.638, 3.92], [5.36, 11.28, 10.974], [7.986, 1.365, 1.726], [6.611, 4.991, 5.189]], "Ta": [[10.014, 1.936, 1.009], [11.848, 3.434, 3.858], [3.811, 2.52, 8.222], [6.114, 8.422, 8.523], [10.09, 2.228, 6.243], [1.139, 2.747, 10.864], [7.655, 1.276, 3.621], [6.554, 0.656, 10.213], [6.695, 5.163, 3.313], [6.894, 2.961, 1.076], [3.355, 3.798, 5.375], [0.401, 8.525, 7.3], [1.761, 5.718, 1.74], [2.434, 7.832, 9.422], [9.095, 10.609, 8.076], [0.228, 5.935, 10.791], [9.357, 10.306, 4.759], [9.602, 10.964, 11.703], [0.8, 9.259, 0.495], [4.665, 11.032, 3.094], [4.253, 7.589, 2.026], [6.594, 9.803, 0.18], [3.187, 2.396, 2.104], [5.905, 4.851, 7.125]]}}, "structure_relaxed_by_dft": {"cubic_cell_side_angstrom": 11.8, "positions_angstrom": {"Ba": [[9.883, 7.363, 1.728], [8.995, 6.285, 5.802], [2.797, 11.349, 10.339], [9.175, 3.692, 9.833], [0.721, 4.975, 7.363], [5.762, 0.162, 6.57], [0.721, 11.488, 3.059], [3.547, 8.079, 5.49], [0.79, 0.075, 7.192], [4.241, 4.778, 11.026]], "O": [[1.348, 10.931, 0.58], [3.358, 6.639, 0.675], [1.492, 9.495, 8.608], [4.924, 2.954, 6.493], [2.41, 3.038, 6.882], [8.8, 3.452, 0.729], [8.393, 9.386, 0.629], [5.06, 2.316, 1.287], [1.56, 4.251, 4.788], [8.161, 10.675, 6.192], [10.227, 5.819, 11.139], [4.302, 7.809, 9.161], [0.197, 4.941, 2.628], [10.622, 9.729, 7.341], [9.813, 10.72, 9.731], [7.075, 3.183, 3.123], [9.359, 8.496, 4.25], [1.213, 9.381, 5.785], [10.229, 3.499, 7.505], [5.307, 1.552, 9.05], [11.531, 2.618, 0.366], [4.564, 10.418, 4.832], [3.067, 4.298, 1.924], [2.455, 2.063, 0.317], [7.476, 4.274, 7.76], [9.582, 1.088, 11.134], [2.254, 6.006, 9.857], [11.252, 7.034, 6.541], [10.852, 9.367, 11.688], [6.011, 10.656, 1.818], [3.251, 0.726, 7.845], [10.35, 4.025, 4.911], [5.31, 9.601, 7.447], [0.094, 4.13, 9.79], [2.772, 3.023, 9.684], [3.74, 9.334, 2.533], [8.446, 11.353, 3.463], [7.986, 8.999, 8.184], [4.044, 5.402, 5.858], [10.335, 11.723, 1.379], [6.886, 2.373, 11.001], [10.486, 2.214, 2.914], [6.209, 6.728, 7.427], [2.277, 8.731, 11.046], [0.738, 1.251, 9.826], [7.511, 0.008, 8.71], [4.754, 4.353, 8.555], [10.899, 11.084, 4.926], [8.231, 5.97, 3.229], [0.635, 6.959, 0.597], [1.431, 4.665, 0.041], [0.2, 7.276, 9.378], [6.472, 8.828, 10.309], [5.697, 8.187, 0.98], [8.348, 1.876, 5.253], [0.474, 8.972, 2.304], [2.037, 7.311, 7.417], [7.674, 11.379, 11.412], [3.347, 0.427, 2.626], [2.579, 6.85, 3.041], [11.757, 1.981, 5.432], [5.319, 6.574, 3.245], [1.431, 2.298, 2.94], [6.34, 4.781, 1.292], [9.898, 0.688, 7.304], [4.018, 2.877, 3.861], [5.929, 0.652, 3.894], [5.335, 11.178, 10.94], [7.912, 1.341, 1.691], [6.584, 4.925, 5.178]], "Ta": [[9.948, 1.914, 1.037], [11.782, 3.408, 3.833], [3.778, 2.493, 8.175], [6.112, 8.369, 8.464], [10.038, 2.248, 6.207], [1.11, 2.736, 10.804], [7.629, 1.273, 3.604], [6.528, 0.648, 10.172], [6.655, 5.143, 3.302], [6.86, 2.957, 1.064], [3.33, 3.783, 5.339], [0.417, 8.508, 7.169], [1.75, 5.691, 1.737], [2.42, 7.793, 9.332], [9.058, 10.592, 8.011], [0.204, 5.914, 10.713], [9.305, 10.265, 4.743], [9.575, 10.888, 11.629], [0.813, 9.183, 0.523], [4.665, 10.994, 3.101], [4.229, 7.556, 2.026], [6.564, 9.742, 0.176], [3.175, 2.37, 2.076], [5.889, 4.798, 7.089]]}}, "run_times": ["melt and quench on the learned potential PET-MAD-S 1.6 (with VASP's single points, to correct its pressure), 6 runs (102 to 104 atoms): 6,111 to 14,255 s each on 4 vCPUs (AMD EPYC, Intel Xeon).", "r²SCAN+rVV10 relaxation in VASP, 6 runs (102 to 104 atoms): 958 to 7,433 s each on 16 vCPUs (AMD EPYC, Intel Xeon).", "r²SCAN response to a field in VASP, 4 runs (102 to 104 atoms): 1,470 to 3,365 s each on 16 vCPUs (AMD EPYC, Intel Xeon).", "r²SCAN+rVV10 force constants in VASP, 4 runs (102 to 104 atoms): 768 to 2,217 s each on 16 vCPUs (AMD EPYC, Intel Xeon).", "r²SCAN+rVV10 elastic constants in VASP, with no result: 2,991 s on 16 vCPUs (AMD EPYC).", "HSE06 levels in VASP, 4 runs (102 to 104 atoms): 301 to 724 s each on 16 vCPUs (AMD EPYC, Intel Xeon).", "r²SCAN optical spectrum in VASP, 4 runs (102 to 104 atoms): 701 to 1,643 s each on 16 vCPUs (AMD EPYC, Intel Xeon).", "r²SCAN+rVV10 elastic constants in VASP, 5 runs (102 to 104 atoms): 1,270 to 2,957 s each on 16 vCPUs (AMD EPYC, Intel Xeon)."]}